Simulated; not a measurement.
{"material": "a (001) superlattice of rock-salt MgO and BeO, with 1 and 1 planes of cations in turn, stress-free", "wanted": "its energy against competing phases", "series": ["a (001) superlattice of rock-salt MgO and another oxide, with 1 and 1 planes of cations in turn, stress-free: that oxide changes", "a (hkl) superlattice of rock-salt MgO and BeO, with 1 and 1 planes of cations in turn, stress-free: the layers' plane changes", "a (001) superlattice of rock-salt MgO and BeO, stress-free: the number of planes of each changes"], "method": "Plane-wave PAW DFT in VASP 6.6.1 (a patched build, r10), at 0 K and without spin, in a neutral periodic cell, Mg₂Be₂O₄. It has a cutoff of 600 eV, mostly the GW potentials, a correction for Pulay stress, and 27 k-points, moved a quarter of a step off Γ. The learned potential PET-MAD searched for distortions from 34 shaken starts, and PBEsol relaxed its lowest minimum. Each functional relaxed the atoms and the lattice itself, and went on downhill wherever a vibration at Γ was unstable, alone or with a strain, whose stiffness was taken from the learned potential. So only distortions with this cell's period were tried. PBEsol then relaxed the cell again from the lowest minimum of at least eight more searches, each four times as long as the first and from another seed. None ended in another form of this phase that was clearly lower. Lower forms may remain. Each other phase has its own search and relaxations, in a cell and on a k-mesh of its own. The wurtzite cell had no test of its vibrations in DFT. HSE06's energies are for the r²SCAN+rVV10 structures, as PBEsol's on a fine k-mesh plus the hybrid's change from it on a coarse one.", "definitions": "A formula unit is that of the undoped host, MgO, with its share of any added or missing atoms. Energies have no zero-point or thermal part, and no surfaces. A cell's framework is the bonds of the cations on Mg's sites, up to 1.3 times each one's mean length. The cell counts as its phase while it keeps most of the ideal framework's bonds, gains few others, and keeps roughly its shape, so it may be tilted, distorted, or rebuilt around a dopant. Coordinations are Hoppe's effective ones. Wurtzite includes its flattened form, in which each atom has five bonds. Other compounds of these elements, which weren't tried, may lie lower.", "known_errors": ["Against measurements, where the first method is judged by marks that were set beforehand.", "Whether (Be,Mg)O films grow as rock salt or as wurtzite, in r²SCAN+rVV10, PBEsol, the LDA and HSE06: it's right in 2, 2, 2 and 2 of 2 (mark 100%). That passes.", "No superlattice has a check against measurements.", "No energy of splitting has a check against measurements.", "In four cases, finer k-meshes moved these energies by up to 1.5 meV per formula unit (6% of that difference), and HSE06's by up to 4 meV (1% of that one).", "The learned potential slightly favours polar forms. Of the first 135 cells that were searched again from another seed, two ended lower, by 1 and 4 meV per formula unit. "], "doubts": ["Some of these results are doubtful; see the notes after them."], "a_formula_unit_could_split_into": {"rock-salt MgO": 0.5, "wurtzite BeO": 0.5}, "its energy over the compounds into which it could split, in meV per formula unit": {"r²SCAN+rVV10": 483.3, "PBEsol": 471.0, "LDA": 505.7, "HSE06": 459.2, "methods_agree_on_the_sign": "yes"}, "each_phase_in_r²SCAN+rVV10": {"rock-salt": {"space_group": "P2_1", "a_b_c_A": [4.211, 4.217, 4.076], "volume_per_formula_unit_A3": 18.08, "mean_bond_A_and_coordination": {"Mg": [2.094, 5.8], "Be": [1.559, 3.0]}, "framework's_bonds": {"ideal": 24, "lost": 6, "new": 0}, "largest_shift_from_an_ideal_site_A": 0.78, "HSE06_gap_eV": 6.69}, "rock-salt MgO": {"space_group": "Fm-3m", "a_b_c_A": [4.187, 4.187, 4.187], "volume_per_formula_unit_A3": 18.35, "mean_bond_A_and_coordination": {"Mg": [2.093, 6.0]}, "framework's_bonds": {"ideal": 48, "lost": 0, "new": 0}, "largest_shift_from_an_ideal_site_A": 0.0, "HSE06_gap_eV": 6.66}, "wurtzite BeO": {"space_group": "P6_3mc", "a_b_c_A": [2.691, 2.691, 4.37], "volume_per_formula_unit_A3": 13.7, "mean_bond_A_and_coordination": {"Be": [1.645, 4.0]}, "framework's_bonds": {"ideal": 16, "lost": 0, "new": 0}, "largest_shift_from_an_ideal_site_A": 0.03, "HSE06_gap_eV": 9.6}}, "notes_on_the_results": {"doubts": ["From one start PBEsol relaxed the rock-salt cell into another structure, 200 meV per formula unit lower."]}, "run_times": ["a search with the learned potential PET-MAD, 3 runs (8 to 16 atoms): 26 to 37 s each on 16 vCPUs (AMD EPYC).", "PBEsol relaxation in VASP, 9 runs (8 to 16 atoms): 9 to 175 s each on 16 vCPUs (AMD EPYC, Intel Xeon).", "PBEsol forces on displaced atoms in VASP, 2 runs (8 to 16 atoms): 86 to 175 s each on 16 vCPUs (AMD EPYC).", "r²SCAN+rVV10 relaxation in VASP, 3 runs (8 to 16 atoms): 57 to 439 s each on 16 vCPUs (AMD EPYC, Intel Xeon).", "PBEsol permittivity and Born charges by perturbation theory in VASP, 3 runs (8 to 16 atoms): 31 to 111 s each on 16 vCPUs (AMD EPYC, Intel Xeon).", "r²SCAN+rVV10 forces on displaced atoms in VASP, 3 runs (8 to 16 atoms): 91 to 383 s each on 16 vCPUs (AMD EPYC).", "r²SCAN+rVV10 relaxation under constant forces in VASP (8 atoms): 100 s on 16 vCPUs (AMD EPYC).", "PBEsol relaxation under constant forces in VASP (8 atoms): 18 s on 16 vCPUs (AMD EPYC).", "LDA relaxation in VASP, 3 runs (8 to 16 atoms): 5 to 36 s each on 16 vCPUs (AMD EPYC, Intel Xeon).", "LDA forces on displaced atoms in VASP, 3 runs (8 to 16 atoms): 35 to 60 s each on 16 vCPUs (AMD EPYC).", "LDA permittivity and Born charges by perturbation theory in VASP (8 atoms): 37 s on 16 vCPUs (AMD EPYC).", "LDA relaxation under constant forces in VASP (8 atoms): 21 s on 16 vCPUs (AMD EPYC).", "a search with the learned potential PET-MAD, 8 runs (8 atoms): 36 to 64 s each on 32 vCPUs (AMD EPYC).", "r²SCAN+rVV10 levels on a fine mesh in VASP (8 atoms): 120 s on 16 vCPUs (AMD EPYC).", "PBEsol levels on a fine mesh in VASP, 4 runs (8 to 16 atoms): 25 to 51 s each on 16 vCPUs (AMD EPYC, Intel Xeon).", "LDA levels on a fine mesh in VASP (8 atoms): 59 s on 16 vCPUs (AMD EPYC).", "HSE06 single point in VASP, 3 runs (8 to 16 atoms): 30 to 140 s each on 32 vCPUs (AMD EPYC).", "dielectric-dependent hybrid single point in VASP (8 atoms): 111 s on 32 vCPUs (AMD EPYC).", "a relaxation with the learned potential PET-MAD (8 atoms): 23 s on 8 vCPUs (Intel Xeon)."]}